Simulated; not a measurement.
{"formula": "C30H32N6NiO4P2S4", "space_group": "P-1", "property": "electric field gradients and quadrupole couplings", "method": {"name": "r²SCAN+rVV10", "program": "our DFT code", "known_error": "In our tests on 74 crystals, none a known magnet or with a U, 83 quadrupole couplings lay typically 10% from the measured ones, but small ones can be far off, and in four salts with nearly degenerate d orbitals Fe's Mössbauer splittings were mostly 1.6 to 3 times too large."}, "notes": ["The gradients are for atoms at rest. Vzz is the tensor's principal value of largest size. A coupling is the size of eQVzz/h, for the isotope's tabulated quadrupole moment Q (Stone, IAEA, INDC(NDS)-0833, 2021). A site's number counts its element's sites in the structure's order.", "The gradient at Ni is less sure than the known error says. In our repeats of gradients over 0.3 × 10²¹ V/m² that passed our other checks, our DFT code's and VASP's sizes differed by over a quarter at 17 of 48 sites of Ni and 12 of 44 of Ir, against 4% of all others.", "The gradients are those of the magnetic state, whose order, uneven filling of the orbitals or slight distortion can give a site a gradient or an asymmetry that the structure's symmetry forbids. Where it makes a site's atoms differ, the largest is given. An NQR line leaves out the hyperfine field of that order, which would split it.", "Our tests had no ²H, and no ¹⁴N in a molecule. Where water or a CH₃, NH₃ or NH₄ group turns, a measured coupling is an average, and can be far smaller.", "The remaining notes are on the crystal's structure and ground state.", "Without a U, the gap in r²SCAN+rVV10 of a compound with moments on an open d shell can be several times too narrow.", "r²SCAN+rVV10 can choose the wrong magnetic order, or give one to a crystal that really has none."], "caution": "Some of these results are doubtful; see the notes after them.", "values": {"sites": {"N1": {"Vzz_1e21_V_per_m2": -11.7, "asymmetry": 0.2, "Vzz_axis": "at 68° to its shortest bond (to N)", "isotope": "14N", "quadrupole_coupling_size_MHz": 5.76, "highest_NQR_line_MHz": 4.61}, "N2": {"Vzz_1e21_V_per_m2": -6.75, "asymmetry": 0.23, "Vzz_axis": "at 59° to its shortest bond (to C)", "isotope": "14N", "quadrupole_coupling_size_MHz": 3.34, "highest_NQR_line_MHz": 2.7}, "N3": {"Vzz_1e21_V_per_m2": -11.6, "asymmetry": 0.2, "Vzz_axis": "at 68° to its shortest bond (to N)", "isotope": "14N", "quadrupole_coupling_size_MHz": 5.72, "highest_NQR_line_MHz": 4.57}, "H1": {"Vzz_1e21_V_per_m2": 2.82, "asymmetry": 0.03, "isotope": "2H", "quadrupole_coupling_size_MHz": 0.195, "highest_NQR_line_MHz": 0.147}, "H2": {"Vzz_1e21_V_per_m2": 2.83, "asymmetry": 0.06, "isotope": "2H", "quadrupole_coupling_size_MHz": 0.195, "highest_NQR_line_MHz": 0.15}, "H3": {"Vzz_1e21_V_per_m2": 2.88, "asymmetry": 0.07, "isotope": "2H", "quadrupole_coupling_size_MHz": 0.199, "highest_NQR_line_MHz": 0.153}, "H4": {"Vzz_1e21_V_per_m2": 2.84, "asymmetry": 0.07, "isotope": "2H", "quadrupole_coupling_size_MHz": 0.197, "highest_NQR_line_MHz": 0.151}, "H5": {"Vzz_1e21_V_per_m2": 2.64, "asymmetry": 0.08, "isotope": "2H", "quadrupole_coupling_size_MHz": 0.182, "highest_NQR_line_MHz": 0.14}, "H6": {"Vzz_1e21_V_per_m2": 2.79, "asymmetry": 0.02, "isotope": "2H", "quadrupole_coupling_size_MHz": 0.193, "highest_NQR_line_MHz": 0.146}, "H7": {"Vzz_1e21_V_per_m2": 2.76, "asymmetry": 0.03, "isotope": "2H", "quadrupole_coupling_size_MHz": 0.191, "highest_NQR_line_MHz": 0.144}, "H8": {"Vzz_1e21_V_per_m2": 2.67, "asymmetry": 0.08, "isotope": "2H", "quadrupole_coupling_size_MHz": 0.185, "highest_NQR_line_MHz": 0.142}, "H9": {"Vzz_1e21_V_per_m2": 2.68, "asymmetry": 0.08, "isotope": "2H", "quadrupole_coupling_size_MHz": 0.185, "highest_NQR_line_MHz": 0.143}, "H10": {"Vzz_1e21_V_per_m2": 2.67, "asymmetry": 0.08, "isotope": "2H", "quadrupole_coupling_size_MHz": 0.184, "highest_NQR_line_MHz": 0.142}, "H11": {"Vzz_1e21_V_per_m2": 2.8, "asymmetry": 0.09, "isotope": "2H", "quadrupole_coupling_size_MHz": 0.194, "highest_NQR_line_MHz": 0.15}, "H12": {"Vzz_1e21_V_per_m2": 2.93, "asymmetry": 0.05, "isotope": "2H", "quadrupole_coupling_size_MHz": 0.202, "highest_NQR_line_MHz": 0.154}, "H13": {"Vzz_1e21_V_per_m2": 2.96, "asymmetry": 0.08, "isotope": "2H", "quadrupole_coupling_size_MHz": 0.205, "highest_NQR_line_MHz": 0.158}, "H14": {"Vzz_1e21_V_per_m2": 2.8, "asymmetry": 0.07, "isotope": "2H", "quadrupole_coupling_size_MHz": 0.193, "highest_NQR_line_MHz": 0.148}, "H15": {"Vzz_1e21_V_per_m2": 2.76, "asymmetry": 0.05, "isotope": "2H", "quadrupole_coupling_size_MHz": 0.191, "highest_NQR_line_MHz": 0.145}, "H16": {"Vzz_1e21_V_per_m2": 2.76, "asymmetry": 0.03, "isotope": "2H", "quadrupole_coupling_size_MHz": 0.191, "highest_NQR_line_MHz": 0.145}, "Ni": {"Vzz_1e21_V_per_m2": 1.11, "asymmetry": 0.98, "isotope": "61Ni", "quadrupole_coupling_size_MHz": 4.35, "highest_NQR_line_MHz": 2.5}, "C1": {"Vzz_1e21_V_per_m2": 3.13, "asymmetry": 0.08}, "C2": {"Vzz_1e21_V_per_m2": 3.43, "asymmetry": 0.72}, "C3": {"Vzz_1e21_V_per_m2": 2.71, "asymmetry": 0.64}, "C4": {"Vzz_1e21_V_per_m2": 0.68, "asymmetry": 0.36}, "C5": {"Vzz_1e21_V_per_m2": 5.02, "asymmetry": 0.11}, "C6": {"Vzz_1e21_V_per_m2": 2.13, "asymmetry": 0.29}, "C7": {"Vzz_1e21_V_per_m2": 1.45, "asymmetry": 0.9}, "C8": {"Vzz_1e21_V_per_m2": 1.99, "asymmetry": 0.78}, "C9": {"Vzz_1e21_V_per_m2": -3.68, "asymmetry": 0.06}, "C10": {"Vzz_1e21_V_per_m2": 3.55, "asymmetry": 0.76}, "C11": {"Vzz_1e21_V_per_m2": 4.53, "asymmetry": 0.05}, "C12": {"Vzz_1e21_V_per_m2": 3.48, "asymmetry": 0.18}, "C13": {"Vzz_1e21_V_per_m2": 4.09, "asymmetry": 0.15}, "C14": {"Vzz_1e21_V_per_m2": 1.89, "asymmetry": 0.26}, "C15": {"Vzz_1e21_V_per_m2": 2.99, "asymmetry": 0.03}, "P": {"Vzz_1e21_V_per_m2": 4.74, "asymmetry": 0.51}, "O1": {"Vzz_1e21_V_per_m2": 14.9, "asymmetry": 0.76, "isotope": "17O", "quadrupole_coupling_size_MHz": 9.2, "highest_NQR_line_MHz": 2.53}, "O2": {"Vzz_1e21_V_per_m2": 17.1, "asymmetry": 0.66, "isotope": "17O", "quadrupole_coupling_size_MHz": 10.6, "highest_NQR_line_MHz": 2.96}, "S1": {"Vzz_1e21_V_per_m2": 16.3, "asymmetry": 0.57, "isotope": "33S", "quadrupole_coupling_size_MHz": 27.3, "highest_NQR_line_MHz": 14.4}, "S2": {"Vzz_1e21_V_per_m2": 16.4, "asymmetry": 0.54, "isotope": "33S", "quadrupole_coupling_size_MHz": 27.6, "highest_NQR_line_MHz": 14.4}}}, "structure": {"cell": {"a": 6.817, "b": 10.503, "c": 12.785, "alpha": 67.28, "beta": 86.05, "gamma": 88.33}, "sites": [["N", "2i", 0.1093, 0.5778, 0.4051], ["N", "2i", 0.1652, 0.1665, 0.8782], ["N", "2i", 0.1987, 0.5058, 0.497], ["H", "2i", 0.0469, 0.5007, 0.8406], ["H", "2i", 0.0729, 0.7626, 0.2188], ["H", "2i", 0.1011, 0.9446, 0.4003], ["H", "2i", 0.0597, 0.2113, 0.4159], ["H", "2i", 0.0986, 0.3603, 0.0516], ["H", "2i", 0.148, 0.4447, 0.2529], ["H", "2i", 0.1965, 0.5507, 0.1076], ["H", "2i", 0.2881, 0.3018, 0.1484], ["H", "2i", 0.2986, 0.809, 0.619], ["H", "2i", 0.3218, 0.659, 0.5847], ["H", "2i", 0.3429, 0.6453, 0.7273], ["H", "2i", 0.3712, 0.7164, 0.191], ["H", "2i", 0.3861, 0.8578, 0.4299], ["H", "2i", 0.4212, 0.1112, 0.9621], ["H", "2i", 0.4565, 0.9831, 0.7491], ["H", "2i", 0.4789, 0.4319, 0.6289], ["Ni", "1a", 0, 0, 0], ["C", "2i", 0.0556, 0.0745, 0.5924], ["C", "2i", 0.0825, 0.2509, 0.7848], ["C", "2i", 0.0882, 0.429, 0.5905], ["C", "2i", 0.1065, 0.4657, 0.1669], ["C", "2i", 0.1369, 0.34, 0.1384], ["C", "2i", 0.1431, 0.1625, 0.4905], ["C", "2i", 0.1674, 0.0075, 0.6865], ["C", "2i", 0.1888, 0.3476, 0.6925], ["C", "2i", 0.346, 0.1863, 0.4809], ["C", "2i", 0.3584, 0.1801, 0.8849], ["C", "2i", 0.373, 0.7098, 0.6381], ["C", "2i", 0.3684, 0.0327, 0.6766], ["C", "2i", 0.3904, 0.3601, 0.6996], ["C", "2i", 0.4582, 0.1222, 0.5747], ["C", "2i", 0.4739, 0.2767, 0.7988], ["P", "2i", 0.0446, 0.8948, 0.8172], ["O", "2i", 0.0091, 0.2316, 0.2167], ["O", "2i", 0.4191, 0.2724, 0.3777], ["S", "2i", 0.2005, 0.0157, 0.1483], ["S", "2i", 0.2173, 0.8373, 0.9476]], "relaxed_in": "r²SCAN+rVV10", "starting_structure": "a measured one from the Crystallography Open Database"}, "ground_state": {"method": "r²SCAN+rVV10", "program": "our DFT code", "energy_above_hull_meV_per_atom": 262, "magnetic_order": "ferromagnetic", "kind_of_order_is_decided_in_this_method": false}, "notes_on_the_results": {"notes": ["By Löwdin's projections, N1's p orbital along the axis of Vzz holds 1.59 electrons, and the two across it 1.05 each on average; N2's p orbital along the axis of Vzz holds 1.55 electrons, and the two across it 1.18 each on average; N3's p orbital along the axis of Vzz holds 1.58 electrons, and the two across it 1.05 each on average. These counts move charge from anions to cations, so they compare only between sites with like neighbours, and to about 0.03 electron. In our tests such counts followed large changes of a gradient, but not always those of about 10%.", "Where the asymmetry is near 1, Vzz's sign and axis say little.", "The remaining notes are on the crystal's structure and ground state.", "The magnetic order is undecided, since the lowest states are too close to rank with confidence.", "The gap depends on the order: in r²SCAN+rVV10 and on the same k-points, another state, with opposed spins and no net moment, has a gap that is 0.05 eV wider."]}, "run_times": {"this_property": ["Our DFT code, r²SCAN+rVV10 single point with electric field gradients (79 atoms, 54 k-points, spin-polarised): 2.5 min on 16 vCPUs (AMD EPYC).", "Our DFT code, r²SCAN+rVV10 single point (79 atoms, 54 k-points, spin-polarised): 2.9 min on 16 vCPUs (AMD EPYC).", "Together these used 86 vCPU-minutes."]}}